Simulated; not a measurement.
{"formula": "RbK2Zn2F7", "space_group": "I4/mmm", "property": "relaxed structure and formation energy", "method": {"name": "r²SCAN", "program": "dft", "known_error": "On oxides and halides in our tests, it missed measured formation enthalpies by 0.07 eV per atom and volumes by 1% on average. Its competing phases and elements may have used any of our builds. Put on one zero, their energies agreed within 0.13 meV per atom in nine of ten, but about one magnetic run in fifty ended in another state."}, "notes": ["A learned potential took the relaxation's first steps, and DFT finished it. No distortion of lower symmetry was looked for, except any that an order of spins or orbitals brings, so the crystal may be unstable against one.", "The hull is built from a list of measured and predicted phases of these elements, in the same method. Most of those were relaxed by a learned potential and then loosely by DFT, which in a few left the potential's cell as it was.", "A label such as F1 counts that element's sites, in the structure's order.", "The formation energy is relative to bcc Rb, bcc K, hcp Zn and F₂ molecules.", "Our list of phases has no other structure of this formula, so none was compared.", "The gap of a halide in r²SCAN is typically 25 to 35% too narrow, by our tests."], "structure": {"cell": {"a": 4.079, "c": 21.226}, "sites": [["Rb", "2a", 0, 0, 0], ["K", "4e", 0, 0, 0.1851], ["Zn", "4e", 0, 0, 0.4023], ["F", "2b", 0, 0, 0.5], ["F", "4e", 0, 0, 0.308], ["F", "8g", 0, 0.5, 0.0975]], "relaxed_in": "r²SCAN", "before_relaxation": {"source": "a calculated one, made by putting other elements into a structure from the Materials Project or the Crystallography Open Database and relaxing it with the learned potential PET-OMat", "space_group": "I4/mmm", "cell": {"a": 4.176, "c": 21.525}, "sites": [["Rb", "2a", 0, 0, 0], ["K", "4e", 0, 0, 0.185], ["Zn", "4e", 0, 0, 0.402], ["F", "2b", 0, 0, 0.5], ["F", "4e", 0, 0, 0.3077], ["F", "8g", 0, 0.5, 0.0977]]}}, "values": {"formation_energy_eV_per_atom": -2.851, "energy_above_hull_meV_per_atom": 3, "cohesive_energy_eV_per_atom": 3.81, "band_gap_eV": 4.96, "gap_is_direct": false, "least_direct_gap_eV": 6.3, "density_g_per_cm3": 4.02, "volume_Å3_per_atom": 14.72, "magnetic_order": "none", "dimensions_of_bonding": 3, "is_polar": false, "nearest_neighbours_Å": {"Zn–F": 2.0, "K–F": 2.61, "Rb–F": 2.88}, "neighbours": {"Rb": "12 F (4 at 2.88 and 8 at 2.91 Å) [RbF₁₂ cuboctahedron]", "K": "9 F (1 at 2.61, 4 at 2.76 and 4 at 2.89 Å)", "Zn": "6 F (1 at 2.00, 4 at 2.04 and 1 at 2.07 Å) [ZnF₆ octahedron]", "F1": "2 Zn at 2.07 Å (180° apart) and 4 Rb at 2.88 Å", "F2": "1 Zn at 2.00 Å and 5 K (1 at 2.61 and 4 at 2.89 Å)", "F3": "2 Zn at 2.04 Å (180° apart), 2 K at 2.76 Å and 2 Rb at 2.91 Å"}, "shortest_distances_of_other_pairs_Å": {"K–Zn": 3.43, "Rb–Zn": 3.55, "Rb–K": 3.93, "K–K": 3.99}, "lowest_mixture_of_other_formulas": [{"formula": "K4Zn3F10", "space_group": "I4/mmm", "share_of_atoms": 0.708, "formation_energy_eV_per_atom": -2.853, "structure_is_from": "Alexandria"}, {"formula": "Rb2ZnF4", "space_group": "I4/mmm", "share_of_atoms": 0.292, "formation_energy_eV_per_atom": -2.856, "structure_is_from": "the Materials Project"}], "energy_above_that_mixture_meV_per_atom": 3}, "notes_on_the_results": {"notes": ["Through its 6 F, Zn shares corners with 5 Zn (Zn–F–Zn 180°). That count leaves out Rb and K.", "No moments survive from a start with parallel spins.", "The band gap is indirect, from the zone-boundary point k = (0.5, 0.5, 0) to Γ. The least direct gap lies at a point near k = (0.06, 0, 0). Here k is in the reciprocal axes of the conventional cell."]}, "run_times": {"relaxation_and_ground_state": ["The learned potential PET-MAD, first guess at the structure, which DFT may not use (12 atoms): 17 s on 4 vCPUs (AMD EPYC).", "r²SCAN single point, 2 runs (12 atoms): 16 s (64 k-points, spin-polarised) and 16 s (243 k-points) on 4 vCPUs (Intel Xeon).", "r²SCAN relaxation (12 atoms, 64 k-points, 4 steps): 15 s on 4 vCPUs (Intel Xeon).", "r²SCAN single point with band energies, 3 runs (12 atoms, 64 k-points): from 6 s (bands at 10 k-points) to 11 s (bands at 52 k-points) on 4 vCPUs, summing to 25 s.", "Together these used 5.9 vCPU-minutes."]}}